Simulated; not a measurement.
{"formula": "RbKCdBr4", "space_group": "P2_1/m", "property": "relaxed structure and formation energy", "method": {"name": "r²SCAN+rVV10", "program": "dft"}, "notes": ["A learned potential took the relaxation's first steps, and DFT finished it. No distortion of lower symmetry was looked for, except any that an order of spins or orbitals brings, so the crystal may be unstable against one.", "The hull is built from a list of measured and predicted phases of these elements, in the same method. Most of those were relaxed by a learned potential and then loosely by DFT, which in a few left the potential's cell as it was.", "A label such as Br1 counts that element's sites, in the structure's order.", "The formation energy is relative to bcc Rb, bcc K, hcp Cd and solid Br₂.", "Our list of phases has no other structure of this formula, so none was compared.", "The gap of a halide in r²SCAN+rVV10 is typically 25 to 35% too narrow, by our tests."], "values": {"formation_energy_eV_per_atom": -1.57, "energy_above_hull_meV_per_atom": 41, "cohesive_energy_eV_per_atom": 2.86, "band_gap_eV": 3.72, "gap_is_direct": true, "least_direct_gap_eV": 3.72, "density_g_per_cm3": 3.73, "volume_Å3_per_atom": 35.42, "magnetic_order": "none", "dimensions_of_bonding": 3, "is_polar": false, "nearest_neighbours_Å": {"Cd–Br": 2.58, "K–Br": 3.29, "Rb–Br": 3.36}, "neighbours": {"Rb": "8 Br at 3.36 to 3.94 Å", "K": "8 Br (6 at 3.29 to 3.34 and 2 at 4.03 Å) and 2 Cd at 3.90 and 3.98 Å [1 more Br at 4.75 Å]", "Cd": "4 Br (1 at 2.58, 1 at 2.59 and 2 at 2.61 Å) [CdBr₄ tetrahedron, angles 97 to 114°]", "Br1": "1 Cd at 2.59 Å, 1 K at 3.33 Å and 3 Rb (1 at 3.41 and 2 at 3.94 Å)", "Br2": "1 Cd at 2.58 Å, 3 K (1 at 3.29 and 2 at 4.03 Å) and 1 Rb at 3.36 Å", "Br3": "1 Cd at 2.61 Å, 2 K at 3.34 Å and 2 Rb at 3.50 and 3.52 Å"}, "lowest_mixture_of_other_formulas": [{"formula": "RbCdBr3", "space_group": "Pnma", "share_of_atoms": 0.714, "formation_energy_eV_per_atom": -1.463, "structure_is_from": "the Materials Project"}, {"formula": "KBr", "space_group": "Fm-3m", "share_of_atoms": 0.286, "formation_energy_eV_per_atom": -1.979, "structure_is_from": "the Materials Project"}], "energy_above_that_mixture_meV_per_atom": 41}, "structure": {"cell": {"a": 7.552, "b": 7.484, "c": 9.215, "beta": 107.8}, "sites": [["Rb", "2e", 0.2523, 0.25, 0.4418], ["K", "2e", 0.2736, 0.25, 0.9406], ["Cd", "2e", 0.7312, 0.25, 0.8129], ["Br", "2e", 0.9176, 0.25, 0.6196], ["Br", "2e", 0.934, 0.25, 0.0951], ["Br", "4f", 0.5089, 0.0112, 0.2446]], "relaxed_in": "r²SCAN+rVV10", "before_relaxation": {"source": "a calculated one from the Alexandria database", "space_group": "P2_1/m", "cell": {"a": 7.868, "b": 7.791, "c": 9.484, "beta": 107.65}, "sites": [["Rb", "2e", 0.2476, 0.25, 0.4407], ["K", "2e", 0.2794, 0.25, 0.9427], ["Cd", "2e", 0.7388, 0.25, 0.8139], ["Br", "2e", 0.9301, 0.25, 0.6305], ["Br", "2e", 0.9399, 0.25, 0.0892], ["Br", "4f", 0.4943, 0.0053, 0.2439]]}}, "notes_on_the_results": {"notes": ["No moments survive from a start with parallel spins.", "The band gap is direct, at Γ."], "on_the_method": {"known_error": "On compounds with a large volume per atom in our tests, it missed measured formation enthalpies by 0.06 eV per atom and volumes by 1.7% on average. Its competing phases and elements may have used any of our builds. Put on one zero, their energies agreed within 0.13 meV per atom in nine of ten, but about one magnetic run in fifty ended in another state."}}, "run_times": {"relaxation_and_ground_state": ["The learned potential PET-MAD, first guess at the structure, which DFT may not use (14 atoms): 14 s on 4 vCPUs (AMD EPYC).", "r²SCAN+rVV10 single point (14 atoms, 3×3×3 k-mesh, spin-polarised): 13 s on 16 vCPUs (Intel Xeon).", "r²SCAN+rVV10 relaxation, 2 runs (14 atoms): 18 s (3×3×3 k-mesh, 7 steps) and 21 s (90 k-points, 2 steps) on 16 vCPUs (Intel Xeon).", "r²SCAN+rVV10 single point with band energies (14 atoms, 3×3×3 k-mesh, bands at 75 k-points): 14 s on 16 vCPUs (Intel Xeon).", "r²SCAN+rVV10 single point with band energies (14 atoms, 3×3×3 k-mesh, bands at 6 k-points): 14 s on 4 vCPUs (Intel Xeon).", "Together these used 19 vCPU-minutes."]}}